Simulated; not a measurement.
{"material": "amorphous Si₇₅P₂₅ oxide", "nominal_atomic_percent": {"O": 68.0, "P": 8.0, "Si": 24.0}, "how_its_cells_were_made": "The learned potential PET-MAD-S 1.6 cooled 6 melts of about 100 atoms (starting temperature 4100 to 4500 K) at 91 to 99 K/ps, with its pressure corrected to DFT's, to 45% of their starting temperature, and then to 300 K in a few ps. VASP, in r²SCAN+rVV10 without spin, then relaxed each glass's atoms and volume at 0 K. Springs kept the hot anions from pairing. So fast a quench leaves more disorder than a real glass has, and the composition may really crystallise or unmix.", "cells": 6, "density": {"method": "The volume that VASP's r²SCAN+rVV10 gave after the learned potential's quench.", "known_error": "It was 4% from the measured density (root mean square) in 45 oxide glasses and dense films.", "g_per_cm3": 2.26}, "thermal_conductivity": {"method": "Calculated by the harmonic theory of Allen and Feldman, in r²SCAN+rVV10 without spin, by our plane-wave PAW DFT code. That relaxed each cell's atoms again at its volume, to 0.003 eV/Å, and found its force constants by perturbation theory, at 500 eV and Γ. They were interpolated to 4×4×4 wavevectors, with the long-ranged forces of the Born charges. A mode's diffusivity sums its couplings to the others by the heat flux, and we gave that sum's delta function a Gaussian's standard deviation of 1.5 meV, which is four spacings of the lower half of the modes. The modes have Bose–Einstein statistics, and the structure is frozen at every temperature. Anharmonicity, the long free paths of sound waves, any electrons' heat and a film's interfaces are left out.", "known_error": "It usually reads low, and it failed its check on films. For about 55 bulk oxide glasses at room temperature, it gave a median 0.8 of the measured value, and 0.65 to 1.1 for eight in ten. About a quarter of those were measured as diffusivities, which we multiplied by our own heat capacities. For 19 oxide and nitride films the median was 0.8 too, but that range was 0.5 to 1.6, and it predicted the changes between one laboratory's films no better than assuming none. In–Zn and In–Ga–Zn oxides read 0.45 to 0.75, and no oxide of Hf or Zr could be checked. Other temperatures are nearly unchecked, and the cold values can be much lower still, as Si₃N₄'s was at 100 K.", "numerical_tests": "In tests on three to fourteen oxide cells each, other k-points, a higher cutoff or HSE06 moved the value at 300 K by under 2%. Twice the atoms moved Al₂O₃'s by 2%, and SiO₂'s by −1 ± 8%. VASP's force constants, with our own sum, agreed within 3% in two cells.", "cautions": ["Some of these results are doubtful; see the notes after them."], "at_300_k_w_per_m_k": 0.803, "its_standard_error_over_the_cells": 0.03, "by_cell_at_300_k_w_per_m_k": {"1": 0.822, "2": 0.794, "3": 0.696, "4": 0.873, "5": 0.778, "6": 0.855}, "thermal_diffusivity_at_300_k_mm2_per_s": 0.486, "by_temperature_w_per_m_k": {"100 K": 0.403, "150 K": 0.556, "200 K": 0.663, "250 K": 0.743, "300 K": 0.803, "400 K": 0.887, "500 K": 0.94, "600 K": 0.976}, "notes_on_the_results": {"cautions": ["In cell 2, some interpolated modes away from Γ are imaginary, and are left out."]}}, "minimum_thermal_conductivity": {"method": "Cahill and Pohl's formula, for comparison, with the speeds of sound from Voigt's averages of VASP's r²SCAN+rVV10 elastic constants. For those a learned potential proposed how the ions follow a strain.", "known_error": "For about 75 oxides and nitrides, the value at 300 K was a median 1.0 times the measured one, and 0.7 to 1.6 for eight in ten. Such cells' Young's moduli average about a fifth under the measured ones, so the speeds are probably a tenth low.", "longitudinal_and_transverse_speeds_km_per_s": [5.29, 3.25], "at_300_k_w_per_m_k": 0.97, "at_high_temperature_w_per_m_k": 1.1}, "thermodynamics": {"method": "Our harmonic sums over the same r²SCAN+rVV10 modes of our DFT code, at constant volume.", "known_error": "They weren't checked against measurements. They leave out anharmonicity, expansion, the glass transition and the configurational entropy.", "heat_capacity_j_per_g_k": {"100 K": 0.266, "150 K": 0.413, "200 K": 0.537, "250 K": 0.642, "300 K": 0.731, "400 K": 0.868, "500 K": 0.963, "600 K": 1.03}, "vibrational_entropy_at_300_k_j_per_k_and_mole_of_atoms": 14.4, "zero_point_energy_mev_per_atom": 106.0}, "vibrations": {"method": "Our sums over the same harmonic r²SCAN+rVV10 modes and Allen–Feldman diffusivities of our DFT code, with the cells pooled. A participation ratio is 1 where all atoms share a mode's energy equally.", "known_error": "They weren't checked against measurements. In four cells of various glasses, VASP's wavenumbers agreed within about 5 cm⁻¹ (root mean square). So small a cell describes the lowest band poorly, and overstates a localised mode's participation ratio.", "columns": ["per cent of the modes", "their mean diffusivity in mm²/s", "per cent of the conductivity at 300 K", "their mean participation ratio at Γ", "per cent of the infrared intensity at Γ, by the Born charges of every cell"], "by_wavenumber_per_cm": {"0 to 100": [7.1, 0.808, 19.9, 0.47, 0.1], "100 to 200": [11.1, 0.709, 26.3, 0.49, 0.3], "200 to 300": [10.7, 0.575, 19.2, 0.47, 0.7], "300 to 400": [12.9, 0.424, 15.2, 0.47, 3.0], "400 to 500": [12.2, 0.288, 8.6, 0.46, 11.7], "500 to 600": [5.7, 0.242, 2.8, 0.39, 3.0], "600 to 700": [4.7, 0.348, 2.7, 0.38, 2.5], "700 to 800": [6.2, 0.305, 2.5, 0.31, 3.5], "800 to 900": [6.8, 0.162, 1.2, 0.22, 5.6], "900 to 1000": [2.9, 0.064, 0.1, 0.07, 12.4], "1000 to 1100": [7.1, 0.167, 0.7, 0.19, 36.2], "1100 to 1200": [7.1, 0.248, 0.8, 0.21, 14.1], "1200 to 1300": [3.1, 0.186, 0.2, 0.12, 3.5], "1300 to 1400": [2.4, 0.052, 0.0, 0.04, 3.5]}}, "dielectric_response": {"method": "Perturbation theory in r²SCAN+rVV10 by our DFT code, on a shifted 2×2×2 mesh, with the ions' part from the harmonic modes at Γ. One soft mode can dominate that part in a cell, so these are medians over every cell.", "known_error": "These weren't themselves checked against measurements. In 356 oxide cells both constants were a median 2% above those of a method in VASP, whose static constant erred by about 25% against measured oxides. That one was 1.6 to 1.8 times too high for five of nine films with much La or Zr, and only 0.4 to 0.6 of the four highest measured constants, those of Nb₂O₅, SrTa₂O₆, LaLuO₃ and a bismuth borate.", "electronic_dielectric_constant": 2.14, "static_dielectric_constant": 4.01, "mean_born_charges_e": {"O": -1.55, "P": 3.38, "Si": 3.27}}, "run_times": ["r²SCAN+rVV10 relaxation, perturbation theory with a field and Allen–Feldman sums in our DFT code, 6 runs (100 atoms): 354 to 759 s each on 16 vCPUs (AMD EPYC)."]}